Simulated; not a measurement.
{"formula": "Rb8Au3OBr3", "space_group": "R-3m", "property": "electric field gradients and quadrupole couplings", "method": {"name": "r²SCAN+rVV10", "program": "dft", "known_error": "These runs use's own PAW data, which differ from the ground state's."}, "notes": ["The gradients are for atoms at rest. Vzz is the tensor's principal value of largest size. A coupling is the size of eQVzz/h, for the isotope's tabulated quadrupole moment Q (Stone, IAEA, INDC(NDS)-0833, 2021). A site's number counts its element's sites in the structure's order.", "Spin–orbit coupling is left out, which can move the gradients at and beside Au. In our tests it moved some heavy elements' by next to nothing, and Bi's in Bi₂Se₃ by over half.", "The remaining notes are on the crystal's structure and ground state.", "In our tests on compounds of Rh, Ir, Pd, Pt or Au with oxygen or a halogen, the gap in r²SCAN+rVV10 was typically 30 to 50% narrower than HSE06's, which may itself be too wide."], "caution": "Some of these results are doubtful; see the notes after them.", "values": {"sites": {"Rb1": {"Vzz_1e21_V_per_m2": -0.063, "asymmetry": 0.0, "isotope": "87Rb", "quadrupole_coupling_size_MHz": 0.203, "highest_NQR_line_MHz": 0.101}, "Rb2": {"Vzz_1e21_V_per_m2": -3.22, "asymmetry": 0.01, "isotope": "87Rb", "quadrupole_coupling_size_MHz": 10.4, "highest_NQR_line_MHz": 5.2}, "Au": {"Vzz_1e21_V_per_m2": -2.74, "asymmetry": 0.92, "Vzz_axis": "at 83° to its shortest bond (to Rb)", "isotope": "197Au", "quadrupole_coupling_size_MHz": 36.2, "highest_NQR_line_MHz": 20.5}, "O": {"Vzz_1e21_V_per_m2": 0.6, "asymmetry": 0.0, "isotope": "17O", "quadrupole_coupling_size_MHz": 0.374, "highest_NQR_line_MHz": 0.112}, "Br": {"Vzz_1e21_V_per_m2": 1.29, "asymmetry": 0.15, "isotope": "79Br", "quadrupole_coupling_size_MHz": 9.66, "highest_NQR_line_MHz": 4.85}}}, "structure": {"cell": {"a": 9.556, "c": 23.538}, "sites": [["Rb", "6c", 0, 0, 0.251], ["Rb", "18h", 0.136, 0.864, 0.5684], ["Au", "9d", 0.5, 0, 0.5], ["O", "3b", 0, 0, 0.5], ["Br", "9e", 0.5, 0, 0]], "relaxed_in": "r²SCAN+rVV10", "starting_structure": "a calculated one from the Alexandria database"}, "ground_state": {"method": "r²SCAN+rVV10", "program": "dft", "energy_above_hull_meV_per_atom": 69, "magnetic_order": "none"}, "notes_on_the_results": {"notes": ["By Löwdin's projections in the DFT code, Au's d orbitals hold 9.96 electrons, and dxy + dx²−y² − (dxz + dyz)/2 − dz² is 0.00, with z along the axis of Vzz. These counts move charge from anions to cations, so they compare only between sites with like neighbours, and to about 0.03 electron. A positive imbalance makes Vzz more positive, but uneven p orbitals, which aren't counted, often outweigh it.", "The gradient at Au is less sure than the known error says. Those of linear gold(I) were 11 to 38% too small, and those of square-planar gold(III) up to 1.9 mm/s off, most of all where the measured one is near zero.", "Where the asymmetry is near 1, Vzz's sign and axis say little."]}, "run_times": {"this_property": ["r²SCAN+rVV10 single point with electric field gradients (15 atoms, 4×4×4 k-mesh): 53 s on 4 vCPUs (Intel Xeon).", "r²SCAN+rVV10 single point (15 atoms, 4×4×4 k-mesh): 61 s on 4 vCPUs (Intel Xeon).", "Together these used 7.6 vCPU-minutes."]}}